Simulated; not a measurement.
{"formula": "Ba2Cd2As3", "space_group": "C2/m", "property": "refractive index and optical absorption", "method": {"name": "r²SCAN+rVV10 by independent particles, moved to HSE06's gap, without excitons, local fields, phonons or spin–orbit coupling", "program": "dft", "known_error": "In our tests on 54 crystals with direct gaps over 1.2 eV, it missed the refractive index measured below the gap by 3% on average, while Abbe numbers were about a quarter too high, and absorption near the edge was often only half the measured."}, "notes": ["Local fields, which are strong in a molecule or a molecular ion, would lower the index most along its bonds, and can halve the birefringence.", "Coordinates of k are in the reciprocal axes of the conventional cell."], "caution": "Some of these results are doubtful; see the notes after them.", "structure": {"cell": {"a": 17.216, "b": 4.56, "c": 12.747, "beta": 126.73}, "sites": [["Ba", "4i", 0.1077, 0, 0.4521], ["Ba", "4i", 0.2314, 0, 0.8318], ["Cd", "4i", 0.0893, 0, 0.1512], ["Cd", "4i", 0.4584, 0, 0.1855], ["As", "4i", 0.1156, 0, 0.9607], ["As", "4i", 0.3482, 0, 0.7005], ["As", "4i", 0.4278, 0, 0.383]], "relaxed_in": "r²SCAN+rVV10", "starting_structure": "a measured one from the Crystallography Open Database"}, "values": {"refractive_index_at_long_wavelengths": 3.31, "electronic_permittivity": 11.0, "refractive_index_at_589_nm": 3.79, "refractive_index_at_589_nm_by_polarisation": {"at 63° from a": 3.56, "along b": 3.87, "at 27° from c": 3.95}, "birefringence_at_long_wavelengths": 0.229, "birefringence_at_589_nm": 0.39, "abbe_number": null, "onset_of_direct_absorption_at_1_per_μm_eV": 0.74, "onset_above_band_gap_eV": 0.08, "onset_of_direct_absorption_at_10_per_μm_eV": 1.69, "direct_absorption_at_589_nm_per_μm": 13, "efficiency_of_an_ideal_solar_cell_0.5_μm_thick_by_direct_absorption_percent": 17.2}, "ground_state": {"method": "r²SCAN+rVV10", "program": "dft", "energy_above_hull_meV_per_atom": 0, "magnetic_order": "none"}, "notes_on_the_results": {"notes": ["Every transition is moved up by 0.34 eV, which makes the least direct gap 0.68 eV, as in HSE06. That is also its band gap, to within 0.02 eV.", "The transition across r²SCAN+rVV10's least direct gap, at the zone-boundary point k = (1, 0, 0), is weak: its Kane energy 2|p|²/m is 0.39 eV, as a mean over polarisations. The first transition at that point whose mean Kane energy is 1 eV or more lies 1.30 eV higher.", "Some polarisation reaches 1 per μm at 0.68 eV, and at 1.32 eV all of them do, a spread of 0.64 eV. The first polarisation lies along b and the last along b, 0° apart. In between, the strongest absorption falls back to 0.75 per μm, at 1.00 eV.", "Up to 8 eV, the mean ε₂, smoothed, has peaks of 0.67 at 0.8 eV and 13 at 3.7 eV.", "Light of 589 nm lies above the direct gap, so the index there is the real part of a complex one, which we haven't tested and which can change fast with the wavelength. The mean index rises by 0.1568 from 656 to 486 nm, for an Abbe number of 17.9, which doesn't count, since the crystal absorbs at or near those wavelengths.", "Sunlight (AM1.5G) offers 61.1 mA/cm² above the band gap of 0.66 eV, of which a film 500 nm thick on a mirror, with no reflection at its front, absorbs 48.8. With only the radiative loss of a perfect absorber with that gap, a film's efficiency would be 17.2%.", "The onsets share the error of HSE06's gap. In our tests on 27 semiconductors to which it gave under 1 eV, HSE06 missed the measured gap by 0.2 eV on average.", "The remaining notes are on the crystal's structure and ground state.", "In r²SCAN+rVV10, a gap as narrow as this crystal's is often half the real one, or less."]}, "run_times": {"this_property": ["HSE06 single point with band energies (14 atoms, 48 k-points, bands at 4 k-points): 42 s on 32 vCPUs (AMD EPYC).", "r²SCAN+rVV10 single point with independent-particle optics, 2 runs (14 atoms, 80 k-points): 22 s (1 k-point for the optics, 39 empty bands) and 10 min (91 empty bands) on 16 vCPUs (AMD EPYC).", "Together these used 3.2 vCPU-hours."]}}